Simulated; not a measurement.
{"formula": "SrYAgTe2Se", "space_group": "Cmcm", "property": "lattice thermal conductivity", "of": {"temperature_K": 300}, "method": {"name": "the phonons' Boltzmann equation with three-phonon, four-phonon and isotope scattering, and wave-like tunnelling between branches, on forces from r²SCAN+rVV10", "program": "The DFT code, phono3py 4.13 and FourPhonon 1.3, with our own scripts for the force constants", "known_error": "In our test of r²SCAN near 300 K on 44 crystals that are bonded in three dimensions, it lay typically 13% above single crystals' measured values and 50% above polycrystals', and one in ten was off by a factor of 2."}, "notes": ["Te and Se are ordered here on sites with like surroundings, over which a real sample may mix them at random. The conductivity is the ordered model's. Scattering by disorder is left out, so the disordered alloy's may be several times lower, above all where it mixes unlike masses.", "The conductivity is a mean over directions, for the perfect lattice as it is at 0 K, whether or not that survives to this temperature.", "The force constants were fitted to the forces in 118 randomly displaced supercells, with Born charges found by perturbation theory with r²SCAN.", "The strongest bonds set the cubic forces' share, which says little of a loosely held atom.", "The carriers' medians are weighted by the heat that each mode carries, and that of the free path needn't be the product of the other two. These medians follow whichever modes still carry the heat, so more scattering can raise them.", "Branches are counted from the lowest at each wavevector.", "The phonons' mesh has 750 wavevectors, and a listed mode's share of the heat is that of all its equivalent wavevectors together. The modes nearest Γ also stand for the longer waves that the mesh misses, so their shares, and those of the lowest frequencies, depend on the mesh.", "Tunnelling between branches is in the conductivity, and is left out of the shares of the heat and of the medians.", "Wavevectors q are in the reciprocal axes of the conventional cell.", "The values leave out spin–orbit coupling.", "The remaining notes are on the crystal's structure and ground state.", "r²SCAN+rVV10 puts Cu's and Ag's filled d levels too high, so such a compound's gap is typically 0.6 to 1.1 eV too narrow, and can close.", "With spin–orbit coupling a gap in r²SCAN+rVV10 is usually too narrow, so it needn't be nearer the real one than the gap without."], "structure": {"cell": {"a": 4.375, "b": 14.471, "c": 10.811}, "sites": [["Ag", "4c", 0, 0.4767, 0.25], ["Sr", "4c", 0, 0.7384, 0.25], ["Y", "4a", 0, 0, 0], ["Te", "8f", 0, 0.3539, 0.0546], ["Se", "4c", 0, 0.0815, 0.25]], "relaxed_in": "r²SCAN+rVV10", "starting_structure": "a calculated one from the Open Quantum Materials Database"}, "values": {"conductivity_W_per_m_K": 1.5, "conductivity_by_axis_W_per_m_K": {"a": 1.9, "b": 1.2, "c": 1.4}, "isotopically_pure_conductivity_W_per_m_K": 1.5, "conductivity_in_100_nm_grains_W_per_m_K": 1.1, "conductivity_by_axis_within_one_100_nm_grain_W_per_m_K": {"a": 1.5, "b": 0.76, "c": 1.1}, "frequency_below_which_heat_is_carried_in_100_nm_grains_cm-1": {"50%": 41, "90%": 110}, "percent_of_heat_by_the_lowest_three_branches_in_100_nm_grains": 58, "lattice_thermal_diffusivity_mm2_per_s": 1.1, "isochoric_heat_capacity_MJ_per_m3_K": 1.42, "heat_carriers": {"median_free_path_nm": 22, "median_speed_km_per_s": 1.8, "median_lifetime_ps": 11, "percent_of_heat_capacity_that_carries_half_the_heat": 0.96}, "frequency_below_which_heat_is_carried_cm-1": {"50%": 33, "90%": 98}, "percent_of_heat_by_frequency_cm-1": {"0 to 20": 26, "20 to 40": 33, "40 to 60": 18, "60 to 80": 7, "80 to 100": 6, "100 to 120": 3, "120 to 140": 2, "over 140": 4}, "percent_of_heat_by_branch": {"1": 22, "2": 22, "3": 24, "4": 3, "5": 4, "6": 1, "7 to 36": 24}, "modes_that_carry_the_most_heat": [{"branch": 2, "at": "q = (1/15, 1/5, 0)", "equivalent_wavevectors": 4, "frequency_cm-1": 13, "speed_km_per_s": 1.9, "lifetime_ps": 220, "percent_of_heat": 5.5}, {"branch": 3, "at": "q = (0, 1/5, 0)", "equivalent_wavevectors": 2, "frequency_cm-1": 16, "speed_km_per_s": 3.5, "lifetime_ps": 95, "percent_of_heat": 4.1}, {"branch": 3, "at": "q = (1/15, 0, 0)", "equivalent_wavevectors": 2, "frequency_cm-1": 19, "speed_km_per_s": 3.6, "lifetime_ps": 67, "percent_of_heat": 3.7}, {"branch": 3, "at": "q = (1/15, 1/5, 1/5)", "equivalent_wavevectors": 8, "frequency_cm-1": 33, "speed_km_per_s": 3.2, "lifetime_ps": 12, "percent_of_heat": 1.8}, {"branch": 1, "at": "q = (1/15, 1/5, 1/5)", "equivalent_wavevectors": 8, "frequency_cm-1": 18, "speed_km_per_s": 1.9, "lifetime_ps": 36, "percent_of_heat": 1.7}, {"branch": 3, "at": "q = (1/15, 0, 1/5)", "equivalent_wavevectors": 4, "frequency_cm-1": 29, "speed_km_per_s": 3.4, "lifetime_ps": 18, "percent_of_heat": 1.7}, {"branch": 3, "at": "q = (1/15, 1/5, 0)", "equivalent_wavevectors": 4, "frequency_cm-1": 26, "speed_km_per_s": 3.6, "lifetime_ps": 18, "percent_of_heat": 1.6}, {"branch": 3, "at": "q = (0, 1/5, 1/5)", "equivalent_wavevectors": 4, "frequency_cm-1": 27, "speed_km_per_s": 3.4, "lifetime_ps": 15, "percent_of_heat": 1.4}], "heat_capacity_weighted_anharmonic_linewidth_percent_of_frequency": 2.4, "cubic_forces_at_classical_thermal_displacements_percent_of_harmonic": 21, "four_phonon_percent_of_heat_carrying_phonons_scattering": 9, "tunnelling_percent_of_conductivity": 9}, "ground_state": {"method": "r²SCAN+rVV10", "program": "dft", "energy_above_hull_meV_per_atom": 27, "magnetic_order": "none"}, "notes_on_the_results": {"notes": ["The conductivity would be 10% higher without four-phonon scattering, and 1% lower in the relaxation-time approximation.", "Our own correction for the longest sound waves, which phono3py's mesh samples poorly, gives 11% of the conductivity.", "The grains' walls are taken to scatter every phonon. The conductivity in grains includes 0.14 W/(m K) of tunnelling, which was calculated again with the walls' scattering added to the modes' widths. The values by axis within one grain include tunnelling.", "Tunnelling isn't calculated again for the mean values without four-phonon scattering and with one isotope of each element, but is held at 0.14 W/(m K).", "By the fitted force constants, the lowest optical mode at Γ is 48 cm⁻¹, with 59% of its kinetic energy on Te, 19% on Y and 11% on Ag; and the lowest mode of the waves that double the cell, at q = (0, 0, 1/2), is 29 cm⁻¹, moving the atoms mostly along a, with 42% of its kinetic energy on Te, 20% on Ag, 14% on Y, 12% on Sr and 12% on Se. Under 40 cm⁻¹ the fit can be off by tens of cm⁻¹, and can hide a weak instability. A mode can be low because its atoms are heavy, so these shares needn't show which atom is held most loosely.", "A separate calculation of its harmonic spectrum, by frozen waves, found no imaginary mode at its own wavevectors."]}, "run_times": {"this_property": ["Drawing of randomly displaced supercells: 2 s on 4 vCPUs (AMD EPYC).", "r²SCAN+rVV10 single point, 122 runs: from 8 s (36 atoms, 2×2×2 k-mesh) to 50 s (60 atoms, 18 k-points) on 16 vCPUs, summing to 41 min.", "r²SCAN DFPT permittivity and Born charges with their ground state (12 atoms, 40 k-points, 180-point k-mesh for the density and further k-points of its own for the field's response): 87 s on 16 vCPUs (AMD EPYC).", "phono3py and FourPhonon, phonon Boltzmann transport with three-phonon scattering and randomly sampled four-phonon processes, after a fit of force constants to given forces (12 atoms, 750 three-phonon q-points): 3.5 min on 16 vCPUs (AMD EPYC).", "Together these used 12 vCPU-hours."]}}